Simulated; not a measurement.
{"formula": "Cs2LaYSe4", "space_group": "P2/m", "property": "spin–orbit splittings at the band edges", "method": {"name": "r²SCAN with spin–orbit coupling", "program": "dft", "known_error": "In our tests on 11 semiconductors with no atom heavier than tellurium, r²SCAN's split-off energies were typically 5% under the measured ones (in Carrier and Wei, arXiv:cond-mat/0403409), while its gaps are usually too narrow, and its spin splittings have had only one test against measurement (Sakano et al., arXiv:1205.3005)."}, "notes": ["The bands, and so the gap, were made self-consistent with spin–orbit coupling, with no atom moved.", "The crystal has an inversion, which with time reversal keeps every level twofold, so no band's spins are split.", "Coordinates of k are in the reciprocal axes of the conventional cell.", "The remaining notes are on the crystal's structure and ground state.", "The gap in r²SCAN+rVV10 is typically 20 to 30% too narrow, by our tests."], "values": {"r²SCAN_gap_without_the_coupling_eV": 2.32, "r²SCAN_gap_with_the_coupling_eV": 2.2, "valence_top_at": "Γ", "conduction_bottom_at": "zone-boundary point k = (0.5, 0.5, −0.5)", "valence_split_off_energy_eV": 0.35, "valence_spin_splitting_meV": 0, "valence_spin_splitting_coefficient_α_eV_Å": 0, "conduction_spin_splitting_meV": 0, "conduction_spin_splitting_coefficient_α_eV_Å": 0}, "structure": {"cell": {"a": 7.512, "b": 4.334, "c": 8.688, "beta": 106.69}, "sites": [["Cs", "1a", 0, 0, 0], ["Cs", "1e", 0.5, 0.5, 0], ["La", "1f", 0, 0.5, 0.5], ["Y", "1g", 0.5, 0, 0.5], ["Se", "2m", 0.2418, 0, 0.6919], ["Se", "2n", 0.2809, 0.5, 0.3119]], "relaxed_in": "r²SCAN+rVV10", "starting_structure": "a calculated one from the Alexandria database"}, "ground_state": {"method": "r²SCAN+rVV10", "program": "dft", "energy_above_hull_meV_per_atom": 9, "magnetic_order": "none"}, "notes_on_the_results": {"notes": ["Without the coupling, the valence edge at Γ has three levels within 179 meV. With it, the second pair of levels there lies 108 meV lower than the first, and the third 437 meV lower. That fits one threefold level which the crystal field has split, with a split-off energy of 354 meV, though the levels' orbitals weren't examined.", "Without the coupling, the conduction edge isn't a threefold level that lies clear of the other bands, so it gets no split-off energy."]}, "run_times": {"this_property": ["r²SCAN single point, 2 runs (8 atoms): 19 s (36 k-points) and 37 s (140 k-points) on 4 vCPUs (Intel Xeon).", "r²SCAN single point with band energies, 2 runs (8 atoms, 36 k-points): 23 s (bands at 96 k-points) and 25 s (bands at 21 k-points) on 4 vCPUs (Intel Xeon).", "r²SCAN+SOC single point with band energies (8 atoms, 36 k-points, with a search for the band edges over many further k-points): 13 s on 16 vCPUs (Intel Xeon).", "Together these used 10 vCPU-minutes."]}}